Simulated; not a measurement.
{"formula": "EuTiSbO6", "space_group": "P312", "property": "electric field gradients and quadrupole couplings", "method": {"name": "r²SCAN", "program": "dft", "known_error": "In our tests on 74 crystals, none a known magnet or with a U, 83 quadrupole couplings lay typically 10% from the measured ones, but small ones can be far off, and in four salts with nearly degenerate d orbitals Fe's Mössbauer splittings were mostly 1.6 to 3 times too large."}, "notes": ["The gradients are for atoms at rest. Vzz is the tensor's principal value of largest size. A coupling is the size of eQVzz/h, for the isotope's tabulated quadrupole moment Q (Stone, IAEA, INDC(NDS)-0833, 2021).", "Spin–orbit coupling is left out, which can move the gradients at and beside Eu and Sb. In our tests it moved some heavy elements' by next to nothing, and Bi's in Bi₂Se₃ by over half.", "The remaining notes are on the crystal's structure and ground state.", "r²SCAN puts Eu's filled 4f levels too high, which narrows the gap of a compound of divalent Eu or closes it, and its volume can be 5% too small. It also binds trivalent Eu too weakly, by about 0.6 eV for each Eu atom beyond its usual error, in our test against measurement.", "Beside the open 4f shell of trivalent Ce, Eu or Yb, the gap in r²SCAN usually opens at the 4f levels, and was 4 to 8 times too narrow in our tests on five oxides.", "r²SCAN can choose the wrong magnetic order, or give one to a crystal that really has none."], "caution": "Some of these results are doubtful; see the notes after them.", "structure": {"cell": {"a": 5.194, "c": 4.974}, "sites": [["Eu", "1a", 0, 0, 0], ["Ti", "1d", "1/3", "2/3", 0.5], ["Sb", "1f", "2/3", "1/3", 0.5], ["O", "6l", 0.002, 0.3674, 0.2825]], "relaxed_in": "r²SCAN", "starting_structure": "a calculated one, made by putting other elements into a structure from the Materials Project or the Crystallography Open Database and relaxing it with the learned potential PET-OMat"}, "values": {"sites": {"Eu": {"Vzz_1e21_V_per_m2": null}, "Ti": {"Vzz_1e21_V_per_m2": 1.64, "asymmetry": 0.01, "isotope": "49Ti", "quadrupole_coupling_size_MHz": 9.77, "highest_NQR_line_MHz": 2.09}, "Sb": {"Vzz_1e21_V_per_m2": 2.46, "asymmetry": 0.0, "Vzz_axis": "along c", "isotope": "121Sb", "quadrupole_coupling_size_MHz": 32.3, "highest_NQR_line_MHz": 9.68}, "O": {"Vzz_1e21_V_per_m2": 6.4, "asymmetry": 0.54, "isotope": "17O", "quadrupole_coupling_size_MHz": 3.96, "highest_NQR_line_MHz": 1.13}}}, "ground_state": {"method": "r²SCAN", "program": "dft", "energy_above_hull_meV_per_atom": 24, "magnetic_order": "ferromagnetic", "kind_of_order_is_decided_in_this_method": false}, "notes_on_the_results": {"notes": ["In 10²¹ V/m², Vzz comes out as −3.63 (asymmetry 0.84) at Eu. That isn't given as a value, since the f shell isn't half full, and this calculation can't be relied on for which of its orbitals are filled.", "By Löwdin's projections, Sb's p orbital along the axis of Vzz holds 0.58 electrons, and the two across it 0.59 each on average. These counts move charge from anions to cations, so they compare only between sites with like neighbours, and to about 0.03 electron. In our tests an imbalance of under 0.2 electron followed the gradient poorly.", "The gradients are those of the magnetic state, whose order, uneven filling of the orbitals or slight distortion can give a site a gradient or an asymmetry that the structure's symmetry forbids. Where it makes a site's atoms differ, the largest is given. Vzz runs from +6.05 to +6.40 at O. An NQR line leaves out the hyperfine field of that order, which would split it.", "Where the asymmetry is near 1, Vzz's sign and axis say little.", "The remaining notes are on the crystal's structure and ground state.", "Its Eu has a moment of about 6 μB, which marks it as trivalent, or nearly so. The real trivalent ion has no moment in its ground state, since its orbital moment, which is left out here, cancels its spin. r²SCAN also puts its one empty majority-spin 4f level at or just above the Fermi level, which closes any real gap or makes it far too narrow.", "The magnetic order is undecided, since the lowest states are too close to rank with confidence.", "A distortion to a lower symmetry strains the crystal by up to 0.8% and shifts atoms by up to 0.02 Å, which is averaged out in the structure that is given."]}, "run_times": {"this_property": ["r²SCAN single point with electric field gradients (9 atoms, 320 k-points, spin-polarised): 96 s on 16 vCPUs (Intel Xeon).", "r²SCAN single point (9 atoms, 320 k-points, spin-polarised): 69 s on 16 vCPUs (Intel Xeon).", "Together these used 44 vCPU-minutes."]}}